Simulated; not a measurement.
{"defect": "interstitial O", "place": "0.0 Å into the amorphous Al₂O₃ from interface 2, bixbyite In₂O₃(001) over amorphous Al₂O₃", "stack": "amorphous Al₂O₃ on bixbyite In₂O₃(001)", "series": ["interstitial O in a stack of amorphous Al₂O₃ on bixbyite In₂O₃(001), by its depth at interface 2, bixbyite In₂O₃(001) over amorphous Al₂O₃"], "model": "The clean cell has 230 atoms and is 10.2 × 10.2 Å in the plane. It repeats 15 Å of bixbyite In₂O₃ and 12 Å of amorphous Al₂O₃, with no vacuum. The periodic stack has 15 Å of bixbyite In₂O₃(001), at its own lattice, and 12 Å of amorphous Al₂O₃, with two abrupt interfaces and no hydrogen. The glass was melted and quenched between the crystal's faces, with springs to keep the crystal whole, on the learned potential NEP89, and then annealed on the learned potential PET-MAD, while a restraint kept the layers from polarising along the normal. This one was chosen from 8 that r²SCAN relaxed, by their energies, gaps, built-in fields and odd coordinations. r²SCAN aged it by keeping whichever of 140 local disturbances lowered it, and relaxed its atoms and its period. It is one model of many possible local structures. The disorder of so small a cell leaves a built-in field of about 0.5 V/nm in the film, in HSE06, which shifts its levels with depth.", "method": "Plane-wave PAW DFT in our DFT code, with waves that fade out about a cutoff of 510 eV and end at 561, the one k-point (¼, ¼, ¼) and 0.01 eV of Gaussian smearing. The meta-GGA r²SCAN and the screened hybrid HSE06 each relaxed all the atoms, at a fixed lattice. The learned potential PET-MAD, which knows no charge, relaxed 78 starts near this site and proposed 32 forms. Rough neutral single points, and then the relaxed states' orbitals, suggested which charges could be stable with the Fermi level between about 0.0 and 2.9 eV on HSE06's scale below. No charge past ±4 was tried, nor past ±2 in a cell that differs from the clean one only by an O atom or an added H. r²SCAN relaxed the likeliest forms, and some that were built by rule, with the charge +2, +1, 0, −1 or −2. In each charge that it held, it also relaxed any new form among the lowest two that another learned potential found from those forms and 32 or more distortions. That search had two rounds, whose starts and forms are counted together, repeats included. The second had more and other distortions, and handed up to twice as many forms to r²SCAN. Where the added atom had taken a like atom's site, the atoms were numbered anew so that the interstitial comes last, if that centred the model of the images better or let a lower form at the same place count. HSE06 relaxed the lowest of them and further starts, with the charge +2, +1, 0, −1 or −2. Each charge's lowest state was then solved again, in every functional, with a free spin and a search for lower electronic states. A charge counts only if it stays at the defect. Its periodic images are removed by this study's own solution of Komsa and Pasquarello's model, with a Gaussian charge and a fitted dipole between layers of calculated permittivity, lined up at the far atoms. As a check, HSE06 relaxed each state again in a cell of twice the area, without that search. A layer's band edges are calculated apart, in the same functional on a k-mesh, and lined up by the potential at its inner atoms. They are the bulk material's, and lack a thin layer's confinement, though a monolayer's are those of the lone sheet. A crystal's have r²SCAN's shift from spin–orbit coupling, which nothing else has, and a glass's lie in the tails of its bands. No energy has vibrations or temperature.", "known_errors": "Against 10 measured levels of dangling bonds at Si and SiC under SiO₂, HSE06 was 0.58 eV off on average (28% of the gap). That failed our check, as it did no better between like cases than predicting no change. On Si its +1/0 levels were on average 0.31 eV too low (28%), and its 0/−1 levels 0.13 eV too high (12%). On SiC those of a C adatom over a second-layer C, which may not be the measured centre, were 2.01 eV too high (62%). Against 46 measured levels of main-group defects in bulk crystals, placed in the middle of such stacks' channels, HSE06 gave a value for 43, and was 0.13 eV off on average (7% of the gap). That missed our marks, but beat predicting no change between like cases. Against 24 measured levels of transition metals placed likewise, HSE06 was 0.18 eV off on average (13% of the gap). That passed our check. Against 9 measured levels in insulators, which are less surely assigned, HSE06 gave a value for 7, and was 0.54 eV off on average (8% of the insulator's calculated gap), mostly too low. That missed our marks, but beat predicting no change between like cases. Against 36 measured valence offsets at insulators, HSE06 was 0.73 eV off on average (36% of their size), mostly too low. That missed our marks, but beat predicting no change between like cases. HSE06's isotropic hyperfine couplings were a median of 22% from 9 measured ones. That missed our marks, but beat predicting no change between like cases. A 4×4 k-mesh moved r²SCAN's formation energies of seven defects by up to 0.03 eV (about 1%) in a stack on Si that is 12 Å wide, and a Si vacancy's by 0.18 eV (about 5%) in one of 11 Å. The search for forms had one round unless the method says two, and it can miss a lower one, above all in a glass. After one round, a harder search put some charge over 0.1 eV lower in r²SCAN in 18 of 70 random defects, by 0.55 eV on average (19% of those formation energies) and up to 1.3. After two, a third round did so in 8 of 50 others, by 0.47 eV on average (23% of those formation energies) and up to 1.0. A state with fewer than two unpaired electrons had our DFT code's light search for lower electronic states, and its standard one lowered none of 180 such states. In 139 defects, VASP's r²SCAN levels on the same structures differed by 0.02 eV on average (0.8% of the first layer's HSE06 gap).", "notes": ["A cell of twice the area moves HSE06's energy of charge +2 by +0.16 eV, so the values aren't converged to better than that.", "The defect may have further levels in its own layer's wider gap, since a charge whose orbital lies in the bands of bixbyite In₂O₃ can't be kept on it here.", "A level within about 1 eV of an edge of amorphous Al₂O₃ may be that of a carrier which the glass traps by itself, beside the defect.", "In charge −1 it lies 2.4 Å into the bixbyite In₂O₃ from interface 2, bixbyite In₂O₃(001) over amorphous Al₂O₃.", "In charge −2 it lies 2.5 Å into the bixbyite In₂O₃ from interface 2, bixbyite In₂O₃(001) over amorphous Al₂O₃.", "In HSE06 the valence band of amorphous Al₂O₃ reaches into the gap of bixbyite In₂O₃, to 0.47 eV, so a level or a Fermi level under that lies in that band.", "At a level outside the gap of bixbyite In₂O₃, one of the two charges would in time give its carrier to those bands. It stays at the defect here, since this thin cell's gap is wider or its own atoms hold it."], "conventions": "Edges, levels and orbitals count from each functional's own valence edge of bixbyite In₂O₃, where that layer comes nearest to the defect. A formation energy has the Fermi level there, and exchanges atoms with O₂ molecules. Atoms keep their numbers in the clean stack. The near atoms' places count from the defect's centre, with z across the layers. Each is at its periodic image nearest that, so a bond may cross the cell's edge. An IAO charge is an atom's charge in our DFT code's intrinsic atomic orbitals. A distortion includes any shift of whole layers against each other, which so small a cell can exaggerate.", "band_edges_eV": {"HSE06": {"bixbyite In₂O₃": {"valence": 0.0, "conduction": 2.6}, "amorphous Al₂O₃": {"valence": 0.47, "conduction": 5.9}}, "HISS": {"bixbyite In₂O₃": {"valence": 0.0, "conduction": 3.55}, "amorphous Al₂O₃": {"valence": 0.4, "conduction": 6.91}}, "TASK": {"bixbyite In₂O₃": {"valence": 0.0, "conduction": 2.67}, "amorphous Al₂O₃": {"valence": 0.54, "conduction": 6.65}}, "r²SCAN": {"bixbyite In₂O₃": {"valence": 0.0, "conduction": 1.67}, "amorphous Al₂O₃": {"valence": 0.56, "conduction": 4.93}}, "G₀W₀ from HSE06, in the bulk crystal, on HSE06's scale, with no like correction to the defect's levels": {"known_error": "G₀W₀'s edges aren't shown to be better than the hybrids'. It has no vertex terms or vibrations, its gap of Si is 1.41 eV, or 26% over the 1.12 measured at room temperature, and a start from r²SCAN made seven crystals' gaps 6 to 15% narrower.", "bixbyite In₂O₃": {"valence": -0.86, "conduction": 2.54}}}, "lowest held charges as the Fermi level rises through the gap of bixbyite In₂O₃": {"HSE06": ["+2 (with carriers in a trap beside the site)", "0"], "HISS": ["+2 (with carriers in a trap beside the site)", "0", "−2"], "TASK": ["+2 (with carriers in a trap beside the site)", "+1 (with carriers in a trap beside the site)", "0", "−2"]}, "U = E(q+1) + E(q−1) − 2E(q), in eV, by q": {"−1": {"HSE06": -0.99, "HISS": -1.14, "TASK": -0.52, "r²SCAN": -0.56}}, "to_add_to_HSE06's_formation_energies_eV": {"with O from amorphous Al₂O₃ that is in equilibrium with the element Al": 5.0}, "agreement_of_the_functionals": {"formation_energies_of_one_sign": "4 of 5"}, "levels_in_a_second_code_eV": {"about": "Single points in VASP 6.6.1, at 600 eV in r²SCAN and 450 eV in HSE06, on the same structures, in the lowest of the spins tried and with no test of where the charge lies, with the same correction, and lined up with our DFT code's band edges by the middle of the clean cell's gap.", "r²SCAN": {"+1/0": 0.54, "0/−1": 2.13, "0/−2": 1.87, "−1/−2": 1.62}}, "run_times": ["r²SCAN relaxation in our DFT code (230 atoms): 73 s on 16 vCPUs (AMD EPYC).", "search of the defect's forms with the learned potential PET-MAD, 2 runs (231 atoms): 228 to 475 s each on 16 vCPUs (AMD EPYC, Intel Xeon).", "r²SCAN single point with a search for lower states in our DFT code (230 atoms): 100 s on 16 vCPUs (AMD EPYC).", "r²SCAN rough single points on the proposed forms in our DFT code, 8 runs (231 atoms): 94 to 165 s each on 16 vCPUs (AMD EPYC 9755, Intel Xeon 6975P-C, Intel Xeon Platinum 8488C).", "r²SCAN relaxation in our DFT code, 35 runs (230 to 231 atoms): 10 to 32 s each on one H100.", "relaxations with a learned potential, and not DFT, 8 runs (231 atoms): 7 to 24 s each on one shared H100.", "r²SCAN single point with a search for lower states in our DFT code, 5 runs (231 atoms): 10 to 17 s each on one H100.", "HSE06 relaxation in our DFT code (230 atoms): 186 s on 16 vCPUs (AMD EPYC).", "HSE06 single point with a search for lower states in our DFT code (230 atoms): 371 s on 32 vCPUs (AMD EPYC).", "HSE06 relaxation in our DFT code, 13 runs (231 to 461 atoms): 14 to 75 s each on one H100.", "HSE06 single point with a search for lower states in our DFT code, 11 runs (231 atoms): 29 to 190 s each on one H100.", "HISS single point with a search for lower states in our DFT code, 5 runs (231 atoms): 42 to 61 s each on one H100.", "HISS single point with a search for lower states in our DFT code (230 atoms): 462 s on 32 vCPUs (AMD EPYC).", "TASK single point with a search for lower states in our DFT code, 5 runs (231 atoms): 11 to 16 s each on one H100.", "TASK single point with a search for lower states in our DFT code (230 atoms): 94 s on 16 vCPUs (AMD EPYC).", "HSE06 relaxation in our DFT code (460 atoms): 26 s on one H200."]}